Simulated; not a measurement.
{"formula": "AgAuO2", "space_group": "C2/m", "property": "orbital make-up of the electronic states", "method": {"name": "r²SCAN+rVV10, with Löwdin's projections of the states", "program": "our DFT code", "known_error": "In our tests on 61 crystals, our DFT code and VASP agreed within 0.05 eV on a centre and 1 point on a share nine times in ten, but another choice of orbitals often changes a share by 10 to 60% of itself, and typically moves a centre by 0.1 eV, or by 0.3 for an early metal's d and 0.7 for a metal's p."}, "notes": ["Our DFT code projects the states on free atoms' orbitals, made orthogonal by Löwdin's method, and our own script averages over energy, so counts and shares are approximate.", "A shell's centre is the mean energy of the middle 80% of its filled states, over all its element's atoms, and its marks are the means around their 10% and 90% points. Its count includes its share of the bonds, so a formally empty shell has one too.", "What a shell has below the lowest energy that is counted, as in the 2s bands of N, O and F, is left out, so its count can be short.", "Energies are from the valence-band top, and states are counted down to −12 eV. A shell may have gaps between its marks, so its centre is a mean and needn't be a level. Weight in a distant band can pull a mark far out, and the centre too.", "The shares of the highest filled and the lowest empty state are means over any states that are degenerate with them. Those within 0.3 eV can differ, since a flatter band nearby can outweigh that state.", "The rest of the states lies in shells that aren't named, such as most elements' outer s, or in no orbital, as between the atoms. Most metals' empty p shells aren't projected on, so their neighbours' counts and shares take in part of that weight.", "These states are calculated without spin–orbit coupling, which would split Au 5d.", "The remaining notes are on the crystal's structure and ground state.", "r²SCAN+rVV10 puts Cu's and Ag's filled d levels too high, so such a compound's gap is typically 0.8 to 1.5 eV too narrow, and can close."], "caution": "The crystal's structure or ground state is in some doubt; see the notes after the results.", "values": {"filled_shells": {"Ag 4d": {"electrons_per_atom": 9.8, "centre_eV": -3.0, "lower_mark_eV": -4.8, "upper_mark_eV": -1.6}, "Au 5d": {"electrons_per_atom": 8.8, "centre_eV": -4.87, "lower_mark_eV": -7.7, "upper_mark_eV": -2.3}, "O 2p": {"electrons_per_atom": 4.9, "centre_eV": -4.6, "lower_mark_eV": -7.6, "upper_mark_eV": -1.5}}, "shares_within_0.3_eV_of_the_valence_band_top_percent": {"O 2p": 47, "Ag 4d": 36, "Au 5d": 11, "the rest": 6}, "shares_within_0.3_eV_of_the_conduction_band_bottom_percent": {"O 2p": 38, "Au 5d": 34, "Ag 4d": 11, "the rest": 18}, "shares_of_the_highest_filled_state_percent": {"O 2p": 49, "Ag 4d": 36, "Au 5d": 11, "the rest": 4}, "shares_of_the_lowest_empty_state_percent": {"O 2p": 40, "Au 5d": 26, "Ag 4d": 21, "the rest": 13}}, "structure": {"cell": {"a": 13.246, "b": 3.038, "c": 6.191, "beta": 113.37}, "sites": [["Ag", "4i", 0.1276, 0, 0.0125], ["Au", "4i", 0.3708, 0, 0.4835], ["O", "4i", 0.065, 0, 0.2887], ["O", "4i", 0.1955, 0, 0.7445]], "relaxed_in": "r²SCAN+rVV10", "starting_structure": "a calculated one from the Alexandria database"}, "ground_state": {"method": "r²SCAN+rVV10", "program": "our DFT code", "energy_above_hull_meV_per_atom": 51, "magnetic_order": "none"}, "notes_on_the_results": {"notes": ["The remaining notes are on the crystal's structure and ground state.", "The crystal lies 51 meV per atom above another structure of this formula, one from the Materials Project in space group P2_1/c."]}, "run_times": {"this_property": ["Our DFT code, r²SCAN+rVV10 single point with density of states (8 atoms, 500 k-points, 3,610-point k-mesh for the density of states): 35 s on 16 vCPUs (AMD EPYC)."]}}